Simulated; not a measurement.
{"formula": "Y3MnB7", "space_group": "Cmcm", "property": "magnetic moments under pressure", "method": {"name": "r²SCAN, from cells of slightly less and more volume with the shape and atoms relaxed, at 0 K", "program": "dft", "known_error": "In our tests of r²SCAN on three strongly magnetic metals, the net moment's fall with pressure was within 12% of the measured one in two of them, but three times too small in YFe₂, and in 29 crystals whose d ln m/d ln V was 1 or more, another meta-GGA found no magnetic order in half, and typically differed by a factor of two in the rest."}, "notes": ["The remaining notes are on the crystal's structure and ground state.", "r²SCAN can give a metal moments that are too large, or that the real one lacks, and can choose the wrong order."], "values": {"log_moment_slope_with_log_volume": 2.67, "hydrostatic_bulk_modulus_GPa": 163}, "structure": {"cell": {"a": 3.418, "b": 15.795, "c": 9.349}, "sites": [["Y", "4c", 0, 0.2432, 0.25], ["Y", "8f", 0, 0.1054, 0.5604], ["Mn", "4c", 0, 0.0542, 0.25], ["B", "4c", 0, 0.4598, 0.25], ["B", "8f", 0, 0.2725, 0.5336], ["B", "8f", 0, 0.3694, 0.6522], ["B", "8f", 0, 0.4785, 0.5978]], "relaxed_in": "r²SCAN", "starting_structure": "a calculated one from the Materials Project"}, "ground_state": {"method": "r²SCAN", "program": "dft", "energy_above_hull_meV_per_atom": 0, "magnetic_order": "antiferromagnetic"}, "notes_on_the_results": {"notes": ["With 2% less and more volume (steps of 0.02 in ln V), and the shape and atoms relaxed, in the same magnetic order, the pressure changes by +3.40 and −3.11 GPa, which is a bulk modulus of 163 GPa. Each 1% of volume changes a by 0.33%, b by 0.35% and c by 0.32%.", "The integral of the spin density's size, which is 0.25 μB per atom, changes by −5.09% when squeezed and by +5.57% when stretched, so d ln m/d ln V is 2.67."]}, "run_times": {"this_property": ["r²SCAN relaxation in a fixed cell, 6 runs (44 atoms, 176 k-points, spin-polarised): from 60 s (1 step) to 2.1 min (5 steps) on 16 vCPUs, summing to 9.9 min."]}}